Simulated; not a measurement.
{"formula": "Ni2PtSi", "space_group": "P4/mmm", "property": "band gap", "method": {"name": "HSE06, without phonons or spin–orbit coupling", "program": "dft", "known_error": "In our tests HSE06 closed several narrow gaps, of up to 0.3 eV, and an optical one of 0.75 eV. A zero can also be false where the real crystal has a lower symmetry."}, "structure": {"cell": {"a": 3.604, "c": 3.65}, "sites": [["Ni", "2e", 0, 0.5, 0.5], ["Pt", "1a", 0, 0, 0], ["Si", "1c", 0.5, 0.5, 0]], "relaxed_in": "r²SCAN", "starting_structure": "a calculated one from the Alexandria database"}, "values": {"band_gap_eV": 0.0, "band_gap_with_spin_orbit_eV": null}, "ground_state": {"method": "r²SCAN", "program": "dft", "energy_above_hull_meV_per_atom": 64, "band_gap_eV": 0.0, "band_gap_with_spin_orbit_eV": 0.0, "magnetic_order": "none"}, "notes_on_the_results": {"notes": ["HSE06 with spin–orbit coupling wasn't run, since so plain a metal would have no gap with it either.", "The remaining notes are on the crystal's structure and ground state.", "Another structure of this formula, one from Alexandria in space group Fmmm, lies 14 meV per atom below the crystal."]}, "run_times": {"this_property": ["HSE06 single point with band energies (4 atoms, 384 k-points, bands at 4 k-points): 22 s on 16 vCPUs (Intel Xeon)."]}}